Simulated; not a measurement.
{"formula": "C22H16N2O2", "space_group": "P-1", "property": "orbital make-up of the electronic states", "method": {"name": "r²SCAN+rVV10, with Löwdin's projections of the states", "program": "our DFT code", "known_error": "In our tests on 61 crystals, our DFT code and VASP agreed within 0.05 eV on a centre and 1 point on a share nine times in ten, but another choice of orbitals often changes a share by 10 to 60% of itself, and typically moves a centre by 0.1 eV, or by 0.3 for an early metal's d and 0.7 for a metal's p."}, "notes": ["Our DFT code projects the states on free atoms' orbitals, made orthogonal by Löwdin's method, and our own script averages over energy, so counts and shares are approximate.", "A shell's centre is the mean energy of the middle 80% of its filled states, over all its element's atoms, and its marks are the means around their 10% and 90% points. Its count includes its share of the bonds, so a formally empty shell has one too.", "Energies are from the valence-band top, and states are counted down to −12 eV. A shell may have gaps between its marks, so its centre is a mean and needn't be a level. Weight in a distant band can pull a mark far out, and the centre too.", "The shares of the highest filled and the lowest empty state are means over any states that are degenerate with them. Those within 0.3 eV can differ, since a flatter band nearby can outweigh that state.", "The rest of the states lies in shells that aren't named, such as most elements' outer s, or in no orbital, as between the atoms."], "caution": "Some of these results are doubtful; see the notes after them.", "structure": {"cell": {"a": 3.825, "b": 6.232, "c": 15.616, "alpha": 94.73, "beta": 91.43, "gamma": 98.74}, "sites": [["C", "2i", 0.0331, 0.413, 0.2883], ["C", "2i", 0.0991, 0.3614, 0.8556], ["C", "2i", 0.1113, 0.7415, 0.2132], ["C", "2i", 0.1814, 0.2431, 0.9316], ["C", "2i", 0.1786, 0.6945, 0.7821], ["C", "2i", 0.1843, 0.6333, 0.2854], ["C", "2i", 0.2409, 0.5835, 0.852], ["C", "2i", 0.2943, 0.3995, 0.4279], ["C", "2i", 0.341, 0.2826, 0.4983], ["C", "2i", 0.4125, 0.7457, 0.3559], ["C", "2i", 0.458, 0.6204, 0.4295], ["H", "2i", 0.044, 0.8499, 0.6399], ["H", "2i", 0.0462, 0.0748, 0.9249], ["H", "2i", 0.1022, 0.3221, 0.9918], ["H", "2i", 0.225, 0.912, 0.2135], ["H", "2i", 0.225, 0.1128, 0.4974], ["H", "2i", 0.2931, 0.8636, 0.7787], ["H", "2i", 0.4098, 0.6675, 0.9051], ["H", "2i", 0.4658, 0.2398, 0.9385], ["O", "2i", 0.44, 0.0623, 0.6457], ["N", "2i", 0.0921, 0.3038, 0.3577]], "relaxed_in": "r²SCAN+rVV10", "starting_structure": "a measured one from the Crystallography Open Database"}, "values": {"filled_shells": {"C 2p": {"electrons_per_atom": 2.7, "centre_eV": -5.72, "lower_mark_eV": -10.1, "upper_mark_eV": -1.9}, "H 1s": {"electrons_per_atom": 0.6, "centre_eV": -6.51, "lower_mark_eV": -10.5, "upper_mark_eV": -4.1}, "O 2p": {"electrons_per_atom": 4.7, "centre_eV": -3.78, "lower_mark_eV": -7.4, "upper_mark_eV": -1.4}, "N 2p": {"electrons_per_atom": 3.5, "centre_eV": -6.81, "lower_mark_eV": -10.9, "upper_mark_eV": -1.4}}, "shares_within_0.3_eV_of_the_valence_band_top_percent": {"C 2p": 63, "N 2p": 26, "O 2p": 9, "H 1s": 1, "the rest": 1}, "shares_within_0.3_eV_of_the_conduction_band_bottom_percent": {"C 2p": 76, "O 2p": 17, "N 2p": 3, "the rest": 4}, "shares_of_the_highest_filled_state_percent": {"C 2p": 60, "N 2p": 28, "O 2p": 10, "H 1s": 1, "the rest": 1}, "shares_of_the_lowest_empty_state_percent": {"C 2p": 76, "O 2p": 17, "N 2p": 3, "the rest": 3}}, "ground_state": {"method": "r²SCAN+rVV10", "program": "our DFT code", "energy_above_hull_meV_per_atom": 142, "magnetic_order": "none"}, "notes_on_the_results": {"notes": ["What a shell has below the lowest energy that is counted, as in the 2s bands of N, O and F, is left out, so its count can be short. That limit may run through a band here, so the marks and centres of C 2p, H 1s and N 2p may depend on it.", "The remaining notes are on the crystal's structure and ground state.", "In our tests on crystals of molecules, so narrow a gap in r²SCAN+rVV10 was typically 25 to 40% narrower than HSE06's, which may itself be too narrow."]}, "run_times": {"this_property": ["Our DFT code, r²SCAN+rVV10 single point with density of states (42 atoms, 84 k-points, 540-point k-mesh for the density of states): 78 s on 16 vCPUs (AMD EPYC)."]}}